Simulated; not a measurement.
{"case": "P in place of Si at the interface of NiSi(100) on Si(111)", "method": "The results below are calculated by density functional theory, and not measured. Each follows the name of its functional. The learned potential PET-MAD relaxed 255 starting structures. From its lowest and displacements of the best, r²SCAN in our DFT code (PAW, 500 eV, Gaussian smearing of 0.1 eV) relaxed 24 to 0.02 eV/Å on a shifted 3×2 k-mesh, and gave the listed sites' values on 6×4. The slab has a dipole correction. Its two ends are held, at the distance that PET-MAD's relaxation or else the clean cell gave, unless r²SCAN's stress across it was over 0.3 GPa and so reset that. HSE06, also in our DFT code, ran on the whole cell at r²SCAN's structures. Its value is its difference from r²SCAN on 3×2, added to r²SCAN's. Taking that on 2×1 instead moves the energies and shifts that are given by up to 0.10 eV. For 4 of HSE06's sites our DFT code warned that a state with a gap or unpaired electrons might lie lower, which wasn't pursued. Band edges are the bulk crystal's in the same functional, placed in the cell by the potential at its atoms. For the lower density, only each region's lowest site, and any undistorted rival of a distorted one, were relaxed again by r²SCAN in a wider cell, with spin where they had it and values on 3×3. The meshes leave a change of under about 0.03 eV between the densities unresolved. A site has spin only where a moment is given. Nothing has spin–orbit coupling.", "check_against_measurements": "This method failed its check against measurements: r²SCAN missed 14 segregation and partition energies at silicides and germanides by 0.46 eV (root mean square), against 0.28 eV for guessing zero, though nearly all of those rest on one study each and about half weren't at equilibrium. Its shifts at the lowest site missed 22 measured changes in the effective barrier, mostly at unknown densities of dopant, by 0.26 eV, against 0.29 eV for guessing no change, and had the right sign for only 11 of the 15 that were 0.1 eV or more. No measurement tested the segregation energy from the semiconductor's interior, which site is lowest, the barriers themselves, or any value in HSE06 or at the lower density.", "numerical_checks": "In 24 cases at contacts, r²SCAN single points in VASP came within 0.08 eV of our DFT code's for one segregation energy each and any shift, and a finer k-mesh moved those by up to 0.04 eV. A longer search found no lower site for that energy but for a form of Se in Si that only a dense sheet can take. A slab thinner by a fifth moved four dopants' energies at one contact by up to 0.07 eV from the semiconductor's interior and 0.13 eV from the metal's.", "limits": "This is one ordered interface at 0 K, with one dopant atom in each cell. It has no steps, dislocations, vacancies, clusters or second phases, which can dominate a real sample, and nothing tests whether so much of the dopant would dissolve.", "interface": "Calculated figures here are r²SCAN's, unless another method is named. NiSi (MnP type, space group Pnma, with a = 5.11, b = 3.35 and c = 5.57 Å before straining) is laid with its (100) face on Si(111), and its [0 0 1] direction along the semiconductor's [1 −1 0]. The semiconductor has r²SCAN's own lattice, and the contact is strained to fit it, by +3.7% along that direction and −0.4% across it. That leaves it under a mean tension of 3.4 GPa, which a relaxed film lacks. That stress lowers a dopant's energy inside the contact by about 0.11 eV for each 5 Å³ that it adds, and does the opposite for one that shrinks the crystal. This orientation was picked because it fits a small cell, and needn't be the one in which a real film grows. The Si ends in a plane of 4 Si (a whole one has 6). The next plane has 6 Ni, and the one over it 4 Si. The bonds from the semiconductor to the contact, up to 1.2 times the sum of the covalent radii, are 22 Si–Ni of 2.15 to 2.81 Å and 8 Si–Si of 2.48 to 2.66 Å. The slab has 29 Å of the semiconductor under 15 Å of the contact. The contact's far face is held on the strained crystal's sites, and is bare. Hydrogen closes every bond of the semiconductor's far face. The learned potential PET-MAD searched over where each crystal ends and how the two lie, with single atoms of Ni and Si added or removed, and r²SCAN relaxed 10 of its lowest structures. The lowest of those was taken. Short anneals with that potential then found no lower arrangement of the same atoms. The search may have missed a lower structure, and kept only abrupt ones, so any mixing or further reaction of the two crystals is left out. The structure wasn't compared with a measured one.", "definitions": "The segregation energy is that of the cell with P on the lowest site found at the interface, less that with it on the lowest found in one side's interior, both in place of Si. It is negative where the dopant prefers the interface, which reaches from about 3.6 Å under the boundary to 3.5 Å over it. The boundary is the height at which Si, below, meets NiSi. The energies in sites count from that lowest site at the interface. Every cell is neutral and has one dopant, so in an interior too the dopants form a sheet. Its carriers can pass to the other side, 1 to 2 nm away, so that reference isn't a bulk crystal's at a set Fermi level. The shift is the doped cell's barrier for electrons less the clean cell's, from the electrostatic potential at the deep atoms of each side, so that it includes any band bending in the first 1 to 2 nm. The barrier for holes changes by as much the other way. A barrier lies between the Fermi level and a band edge of bulk Si, and is negative where the Fermi level is in that band. P was also tried in place of Ni or as an interstitial, with DFT only where the potential put that near the lowest. Sites that replace different atoms are compared at the chemical potentials that the crystals Si and NiSi set.", "warnings": ["In r²SCAN the fit leaves NiSi under a mean tension of 3.4 GPa, which can move a misfitting dopant's energy there by tenths of an eV from a relaxed film's.", "Some of these results are doubtful; see the notes after them."], "dopant_density_in_1e14_per_cm2": 1.3, "segregation_energy_eV": {"from the interior of Si": {"r2SCAN": -0.7, "HSE06": -0.81}, "from the interior of NiSi": {"r2SCAN": -0.5, "HSE06": -0.56}}, "electron_barrier_shift_eV": {"r2SCAN": -0.04, "HSE06": -0.09}, "lowest_site_at_the_interface": {"relaxed_in": "r2SCAN", "place": "the first atomic layer of Si", "sort": "in place of Si", "height_over_the_boundary_A": -0.5, "neighbours": "2 Ni at 2.20 to 2.28 Å and 3 Si at 2.30 to 2.47 Å", "replaces_atom": 113}, "partition_energy_eV": {"inside NiSi less inside Si": {"r2SCAN": -0.2, "HSE06": -0.25}}, "barriers_eV": {"r2SCAN": {"clean": {"for electrons": 0.28, "for holes": 0.49}, "doped": {"for electrons": 0.24, "for holes": 0.53}}, "HSE06": {"clean": {"for electrons": 0.46, "for holes": 0.69}, "doped": {"for electrons": 0.37, "for holes": 0.78}}}, "at_a_lower_density_in_r2SCAN": {"dopant_density_in_1e14_per_cm2": 0.65, "segregation_energy_eV": {"from the interior of Si": -0.64, "from the interior of NiSi": -0.48}, "electron_barrier_shift_eV": -0.02, "neighbours_at_the_interface": "2 Ni at 2.20 to 2.27 Å and 3 Si at 2.30 to 2.47 Å"}, "sites": [{"relaxed_in": "r2SCAN", "place": "the interior of Si", "sort": "in place of Si", "height_over_the_boundary_A": -15.9, "neighbours": "4 Si at 2.34 to 2.35 Å", "replaces_atom": 51, "counts_as_the_interface": false, "energy_eV": {"r2SCAN": 0.7, "HSE06": 0.81}, "raises_the_upper_ends_levels_against_the_lowers_by_eV": {"r2SCAN": 0.36}}, {"relaxed_in": "r2SCAN", "place": "the sixth atomic layer of Si", "sort": "in place of Si", "height_over_the_boundary_A": -7.3, "neighbours": "4 Si at 2.33 to 2.35 Å", "replaces_atom": 56, "counts_as_the_interface": false, "energy_eV": {"r2SCAN": 0.58}, "raises_the_upper_ends_levels_against_the_lowers_by_eV": {"r2SCAN": 0.29}}, {"relaxed_in": "r2SCAN", "place": "the third atomic layer of Si", "sort": "in place of Si", "height_over_the_boundary_A": -3.4, "neighbours": "4 Si at 2.32 to 2.41 Å", "replaces_atom": 104, "counts_as_the_interface": true, "energy_eV": {"r2SCAN": 0.29, "HSE06": 0.29}, "electron_barrier_shift_eV": {"r2SCAN": -0.26, "HSE06": -0.37}}, {"relaxed_in": "r2SCAN", "place": "the first atomic layer of Si", "sort": "in place of Si", "height_over_the_boundary_A": -0.7, "neighbours": "2 Ni at 2.28 to 2.30 Å and 3 Si at 2.39 to 2.54 Å", "replaces_atom": 109, "counts_as_the_interface": true, "energy_eV": {"r2SCAN": 0.16}, "electron_barrier_shift_eV": {"r2SCAN": -0.02}}, {"relaxed_in": "r2SCAN", "place": "the first atomic layer of Si", "sort": "in place of Si", "height_over_the_boundary_A": -0.5, "neighbours": "2 Ni at 2.20 to 2.28 Å and 3 Si at 2.30 to 2.47 Å", "replaces_atom": 113, "counts_as_the_interface": true, "energy_eV": {"r2SCAN": 0.0, "HSE06": 0.0}, "electron_barrier_shift_eV": {"r2SCAN": -0.04, "HSE06": -0.09}}, {"relaxed_in": "r2SCAN", "place": "the second atomic layer of NiSi", "sort": "in place of Si", "height_over_the_boundary_A": 1.5, "neighbours": "5 Ni at 2.25 to 2.33 Å and 1 Si at 2.47 Å", "replaces_atom": 128, "counts_as_the_interface": true, "energy_eV": {"r2SCAN": 0.35}, "electron_barrier_shift_eV": {"r2SCAN": -0.01}}, {"relaxed_in": "r2SCAN", "place": "the interior of NiSi", "sort": "in place of Si", "height_over_the_boundary_A": 9.0, "neighbours": "6 Ni at 2.21 to 2.36 Å", "replaces_atom": 169, "counts_as_the_interface": false, "energy_eV": {"r2SCAN": 0.5, "HSE06": 0.56}}], "change_in_an_electrons_potential_energy": {"about": "In r²SCAN, with the dopant on that lowest site: the median over the other atoms in slices of 4 Å, against the deep atoms of Si.", "height_over_the_boundary_A": [-29, -26, -23, -19, -14, -10, -6, -2, 2, 6, 10, 14], "eV": [0.0, 0.0, 0.0, 0.0, 0.0, 0.0, 0.0, -0.01, 0.02, 0.04, 0.04, 0.04]}, "structures": {"about": "Cartesian positions in Å, both relaxed in r²SCAN. The doped one has the lowest site at the interface, and began from PET-MAD's relaxed structure. Atoms count from 1.", "cell": [[0.0, 6.6678, 0.0], [-11.5489, 0.0, 0.0], [0.0, 0.0, 59.4635]], "boundary_z": 37.25, "held_atoms": [1, 2, 8, 9, 15, 16, 22, 23, 29, 30, 36, 37, 43, 44, 45, 46, 47, 48, 172, 176, 177, 178, 188, 192, 193, 194, 204, 208, 209, 210, 220, 224, 225, 226], "clean": ["Si -1.926 3.336 7.995", "Si -0.001 4.447 8.755", "Si 0.000 4.446 11.110", "Si -9.624 5.557 11.896", "Si -9.624 5.556 14.252", "Si -7.699 -0.001 15.038", "Si -7.698 -0.002 17.395", "Si -3.851 0.001 7.995", "Si -1.926 1.113 8.755", "Si -1.925 1.112 11.109", "Si 0.000 2.223 11.896", "Si 0.001 2.222 14.252", "Si -9.623 3.333 15.038", "Si -9.623 3.333 17.395", "Si -9.625 3.336 7.995", "Si -7.700 4.447 8.755", "Si -7.699 4.446 11.110", "Si -5.774 5.557 11.896", "Si -5.774 5.556 14.252", "Si -3.849 -0.001 15.038", "Si -3.848 -0.001 17.395", "Si -0.001 0.001 7.995", "Si -9.625 1.113 8.754", "Si -9.624 1.112 11.109", "Si -7.699 2.223 11.896", "Si -7.699 2.222 14.253", "Si -5.774 3.333 15.038", "Si -5.773 3.333 17.395", "Si -5.776 3.336 7.995", "Si -3.851 4.446 8.755", "Si -3.850 4.446 11.110", "Si -1.925 5.557 11.896", "Si -1.924 5.556 14.253", "Si 0.001 -0.001 15.039", "Si 0.001 -0.001 17.396", "Si -7.700 0.001 7.995", "Si -5.776 1.113 8.754", "Si -5.775 1.112 11.109", "Si -3.850 2.223 11.896", "Si -3.849 2.222 14.252", "Si -1.924 3.333 15.038", "Si -1.923 3.332 17.395", "H -1.925 3.336 6.500", "H -3.851 0.001 6.500", "H -9.625 3.336 6.500", "H -0.001 0.001 6.500", "H -5.775 3.336 6.500", "H -7.700 0.001 6.500", "Si -5.773 1.109 18.181", "Si -5.772 1.109 20.538", "Si -3.848 2.220 21.323", "Si -3.848 2.220 23.680", "Si -1.922 3.327 24.465", "Si -1.921 3.324 26.821", "Si 0.000 4.438 27.602", "Si -0.004 4.434 29.955", "Si -9.640 5.555 30.729", "Si -7.698 4.443 18.182", "Si -7.697 4.443 20.540", "Si -5.771 5.554 21.324", "Si -5.770 5.553 23.682", "Si -3.845 -0.002 24.468", "Si -3.843 -0.001 26.825", "Si -1.919 1.106 27.626", "Si -1.918 1.105 29.992", "Si -11.525 2.216 30.754", "Si -1.923 1.110 18.182", "Si -1.922 1.109 20.540", "Si 0.003 2.220 21.324", "Si 0.005 2.219 23.682", "Si -9.619 3.332 24.468", "Si -9.617 3.333 26.825", "Si -7.693 4.440 27.626", "Si -7.692 4.438 29.992", "Si -5.751 5.550 30.754", "Si -3.848 4.444 18.181", "Si -3.847 4.443 20.538", "Si -1.922 5.553 21.325", "Si -1.921 5.552 23.683", "Si 0.003 -0.003 24.470", "Si 0.004 -0.003 26.828", "Si -9.615 1.109 27.602", "Si -9.611 1.109 29.956", "Si -7.690 2.209 30.774", "Si -9.622 1.110 18.181", "Si -9.621 1.109 20.538", "Si -7.697 2.220 21.325", "Si -7.696 2.219 23.683", "Si -5.772 3.331 24.470", "Si -5.771 3.331 26.828", "Si -3.840 4.443 27.602", "Si -3.836 4.443 29.956", "Si -1.916 5.542 30.774", "Si 0.001 4.443 18.181", "Si 0.002 4.443 20.538", "Si -9.623 5.554 21.323", "Si -9.622 5.554 23.680", "Si -7.696 6.661 24.465", "Si -7.695 6.658 26.821", "Si -5.774 1.105 27.602", "Si -5.779 1.100 29.955", "Si -3.865 2.221 30.729", "Si -5.723 5.563 33.114", "Si -3.809 0.041 33.926", "Si -3.752 0.102 36.298", "Si -1.905 5.570 33.146", "Si -11.536 0.029 33.949", "Si -0.270 6.629 36.321", "Si -9.557 1.092 36.722", "Si -3.871 2.226 33.078", "Si -1.921 3.293 33.814", "Si -2.035 2.797 36.078", "Si -0.111 4.288 36.748", "Ni -4.299 2.377 37.747", "Ni -4.572 5.535 40.180", "Ni -4.883 6.060 42.744", "Ni -4.939 2.685 40.264", "Si -5.640 4.165 38.643", "Si -2.778 2.322 39.476", "Si -3.789 4.122 41.840", "Si -6.638 5.790 41.185", "Ni -4.554 2.147 42.814", "Ni -7.732 4.339 37.552", "Ni -7.701 0.414 38.001", "Ni -7.431 3.785 40.186", "Ni -7.772 4.379 42.744", "Ni -7.734 1.077 40.351", "Si -8.592 2.424 38.637", "Si -5.672 0.736 39.204", "Si -6.658 2.459 41.898", "Si -9.557 4.107 41.176", "Ni -7.460 0.475 42.821", "Si -11.497 2.229 33.114", "Si -9.583 3.375 33.926", "Si -9.526 3.436 36.298", "Si -7.679 2.236 33.146", "Si -5.762 3.363 33.949", "Si -6.045 3.295 36.321", "Si -3.783 4.426 36.722", "Si -9.645 5.560 33.078", "Si -7.696 6.626 33.814", "Si -7.810 6.131 36.078", "Si -5.885 0.954 36.748", "Ni -10.074 5.711 37.747", "Ni -10.347 2.201 40.180", "Ni -10.658 2.727 42.744", "Ni -10.714 6.019 40.264", "Si -11.414 0.832 38.643", "Si -8.553 5.656 39.475", "Si -9.564 0.789 41.840", "Si -0.864 2.457 41.185", "Ni -10.329 5.480 42.814", "Ni -1.957 1.005 37.552", "Ni -1.926 3.748 38.001", "Ni -1.656 0.451 40.186", "Ni -1.997 1.046 42.744", "Ni -1.960 4.411 40.351", "Si -2.818 5.757 38.637", "Si -11.446 4.070 39.204", "Si -0.883 5.793 41.898", "Si -3.782 0.774 41.176", "Ni -1.685 3.809 42.821", "Ni -7.444 3.816 45.297", "Ni -7.772 4.391 47.810", "Ni -7.776 1.056 45.346", "Si -8.560 2.419 43.704", "Si -5.678 0.750 44.392", "Si -6.656 2.450 46.931", "Si -9.545 4.122 46.233", "Ni -7.448 0.480 47.877", "Ni -7.434 3.799 50.319", "Ni -7.769 4.382 52.898", "Ni -7.778 1.063 50.393", "Si -8.561 2.415 48.752", "Si -5.670 0.744 49.481", "Si -6.653 2.451 52.013", "Si -9.540 4.118 51.316", "Ni -7.439 0.478 52.964", "Ni -4.559 5.482 45.276", "Ni -4.886 6.061 47.808", "Ni -4.886 2.722 45.352", "Si -5.673 4.082 43.699", "Si -2.786 2.410 44.392", "Si -3.771 4.124 46.928", "Si -6.659 5.791 46.233", "Ni -4.556 2.151 47.876", "Ni -4.547 5.467 50.323", "Ni -4.881 6.049 52.898", "Ni -4.890 2.730 50.392", "Si -5.669 4.084 48.750", "Si -2.783 2.410 49.483", "Si -3.766 4.118 52.013", "Si -6.653 5.785 51.316", "Ni -4.552 2.145 52.964", "Ni -10.333 2.148 45.276", "Ni -10.661 2.727 47.808", "Ni -10.661 6.056 45.352", "Si -11.448 0.748 43.699", "Si -8.561 5.744 44.392", "Si -9.546 0.790 46.928", "Si -0.884 2.457 46.233", "Ni -10.331 5.485 47.876", "Ni -10.322 2.133 50.323", "Ni -10.656 2.715 52.898", "Ni -10.665 6.064 50.392", "Si -11.443 0.750 48.750", "Si -8.557 5.744 49.483", "Si -9.540 0.784 52.013", "Si -0.879 2.451 51.316", "Ni -10.326 5.479 52.964", "Ni -1.670 0.482 45.297", "Ni -1.997 1.058 47.810", "Ni -2.001 4.390 45.346", "Si -2.786 5.753 43.704", "Si -11.452 4.084 44.392", "Si -0.882 5.784 46.931", "Si -3.770 0.788 46.233", "Ni -1.674 3.814 47.878", "Ni -1.659 0.465 50.319", "Ni -1.994 1.048 52.898", "Ni -2.004 4.397 50.393", "Si -2.786 5.749 48.752", "Si -11.445 4.078 49.481", "Si -0.879 5.785 52.013", "Si -3.766 0.784 51.316", "Ni -1.665 3.812 52.964"], "doped": ["Si -1.926 3.336 8.013", "Si -0.001 4.447 8.773", "Si -0.009 4.446 11.128", "Si -9.634 5.557 11.915", "Si -9.641 5.556 14.271", "Si -7.717 -0.001 15.058", "Si -7.723 -0.002 17.415", "Si -3.851 0.001 8.013", "Si -1.926 1.113 8.773", "Si -1.934 1.112 11.128", "Si -0.010 2.223 11.915", "Si -0.016 2.222 14.272", "Si -9.641 3.333 15.058", "Si -9.647 3.333 17.415", "Si -9.625 3.336 8.013", "Si -7.700 4.447 8.774", "Si -7.708 4.446 11.129", "Si -5.784 5.557 11.915", "Si -5.791 5.556 14.272", "Si -3.867 -0.001 15.058", "Si -3.873 -0.001 17.415", "Si -0.001 0.001 8.013", "Si -9.625 1.113 8.772", "Si -9.633 1.112 11.127", "Si -7.709 2.223 11.915", "Si -7.716 2.222 14.272", "Si -5.792 3.333 15.058", "Si -5.798 3.332 17.416", "Si -5.775 3.336 8.013", "Si -3.851 4.446 8.774", "Si -3.859 4.446 11.129", "Si -1.935 5.557 11.915", "Si -1.941 5.556 14.272", "Si -0.017 -0.001 15.058", "Si -0.024 -0.002 17.415", "Si -7.700 0.001 8.013", "Si -5.776 1.113 8.772", "Si -5.784 1.112 11.127", "Si -3.860 2.223 11.915", "Si -3.866 2.222 14.272", "Si -1.942 3.333 15.058", "Si -1.949 3.332 17.415", "H -1.925 3.336 6.518", "H -3.851 0.001 6.518", "H -9.625 3.336 6.518", "H -0.001 0.001 6.518", "H -5.775 3.336 6.518", "H -7.700 0.001 6.518", "Si -5.799 1.109 18.201", "Si -5.805 1.108 20.558", "Si -3.882 2.220 21.343", "Si -3.889 2.219 23.700", "Si -1.964 3.324 24.487", "Si -1.970 3.320 26.844", "Si -0.051 4.433 27.628", "Si -0.062 4.426 29.983", "Si -9.697 5.553 30.741", "Si -7.724 4.443 18.202", "Si -7.730 4.443 20.561", "Si -5.805 5.554 21.347", "Si -5.811 5.554 23.705", "Si -3.886 -0.001 24.491", "Si -3.891 0.000 26.849", "Si -1.966 1.102 27.655", "Si -1.972 1.098 30.023", "Si -11.589 2.216 30.807", "Si -1.949 1.109 18.202", "Si -1.955 1.108 20.560", "Si -0.031 2.219 21.345", "Si -0.036 2.217 23.703", "Si -9.662 3.331 24.489", "Si -9.667 3.331 26.846", "Si -7.743 4.438 27.644", "Si -7.748 4.437 30.008", "Si -5.808 5.549 30.773", "Si -3.874 4.443 18.201", "Si -3.880 4.443 20.559", "Si -1.956 5.553 21.347", "Si -1.962 5.551 23.706", "Si -0.039 -0.005 24.494", "Si -0.045 -0.006 26.854", "Si -9.669 1.111 27.631", "Si -9.675 1.112 29.987", "Si -7.752 2.210 30.800", "Si -9.648 1.109 18.201", "Si -9.654 1.109 20.558", "Si -7.731 2.219 21.346", "Si -7.737 2.218 23.704", "Si -5.814 3.331 24.490", "Si -5.819 3.331 26.848", "Si -3.889 4.444 27.621", "Si -3.892 4.444 29.974", "Si -1.972 5.533 30.808", "Si -0.025 4.443 18.201", "Si -0.031 4.442 20.559", "Si -9.657 5.553 21.344", "Si -9.664 5.553 23.701", "Si -7.740 6.661 24.488", "Si -7.748 6.659 26.845", "Si -5.827 1.104 27.623", "Si -5.840 1.099 29.976", "Si -3.924 2.221 30.736", "Si -5.789 5.561 33.131", "Si -3.872 0.043 33.925", "Si -3.775 0.149 36.285", "Si -1.971 5.544 33.183", "Si -11.595 0.001 33.970", "Si -0.264 6.616 36.348", "Si -9.609 1.133 36.782", "Si -3.933 2.224 33.077", "Si -2.004 3.270 33.889", "Si -2.388 2.649 36.116", "P -0.081 4.334 36.755", "Ni -4.262 2.305 37.629", "Ni -4.569 5.534 40.191", "Ni -4.869 6.061 42.741", "Ni -4.917 2.685 40.216", "Si -5.608 4.187 38.612", "Si -2.756 2.330 39.439", "Si -3.777 4.115 41.825", "Si -6.627 5.805 41.187", "Ni -4.541 2.146 42.805", "Ni -7.740 4.343 37.565", "Ni -7.736 0.432 38.005", "Ni -7.394 3.800 40.183", "Ni -7.752 4.386 42.747", "Ni -7.738 1.085 40.355", "Si -8.598 2.449 38.658", "Si -5.689 0.724 39.194", "Si -6.637 2.463 41.886", "Si -9.523 4.110 41.192", "Ni -7.450 0.486 42.820", "Si -11.571 2.221 33.179", "Si -9.647 3.380 33.954", "Si -9.532 3.489 36.325", "Si -7.743 2.236 33.173", "Si -5.818 3.360 33.959", "Si -6.104 3.269 36.320", "Si -3.826 4.481 36.818", "Si -9.703 5.555 33.084", "Si -7.763 6.625 33.831", "Si -7.869 6.133 36.091", "Si -5.939 0.933 36.733", "Ni -10.076 5.677 37.747", "Ni -10.339 2.218 40.193", "Ni -10.650 2.730 42.744", "Ni -10.706 6.015 40.264", "Si -11.404 0.851 38.656", "Si -8.546 5.661 39.488", "Si -9.559 0.791 41.844", "Si -0.858 2.431 41.195", "Ni -10.321 5.484 42.816", "Ni -1.946 0.957 37.595", "Ni -1.833 3.731 37.933", "Ni -1.651 0.441 40.195", "Ni -2.000 1.036 42.745", "Ni -1.926 4.388 40.325", "Si -2.793 5.725 38.662", "Si -11.412 4.070 39.201", "Si -0.876 5.785 41.899", "Si -3.776 0.784 41.157", "Ni -1.680 3.801 42.808", "Ni -7.434 3.819 45.295", "Ni -7.765 4.395 47.810", "Ni -7.766 1.060 45.343", "Si -8.549 2.426 43.701", "Si -5.667 0.749 44.389", "Si -6.651 2.452 46.930", "Si -9.536 4.123 46.233", "Ni -7.443 0.481 47.878", "Ni -7.432 3.799 50.319", "Ni -7.768 4.382 52.898", "Ni -7.777 1.064 50.394", "Si -8.556 2.416 48.751", "Si -5.668 0.744 49.482", "Si -6.653 2.451 52.013", "Si -9.540 4.118 51.316", "Ni -7.439 0.478 52.964", "Ni -4.549 5.479 45.272", "Ni -4.882 6.062 47.809", "Ni -4.878 2.721 45.351", "Si -5.657 4.080 43.695", "Si -2.779 2.407 44.391", "Si -3.767 4.123 46.929", "Si -6.651 5.794 46.232", "Ni -4.553 2.148 47.877", "Ni -4.546 5.467 50.324", "Ni -4.881 6.049 52.898", "Ni -4.889 2.731 50.394", "Si -5.665 4.084 48.750", "Si -2.781 2.410 49.482", "Si -3.766 4.118 52.013", "Si -6.653 5.785 51.316", "Ni -4.552 2.145 52.964", "Ni -10.325 2.150 45.275", "Ni -10.656 2.728 47.808", "Ni -10.655 6.056 45.352", "Si -11.445 0.751 43.699", "Si -8.552 5.749 44.392", "Si -9.538 0.792 46.927", "Si -0.878 2.457 46.232", "Ni -10.325 5.486 47.875", "Ni -10.320 2.133 50.322", "Ni -10.656 2.715 52.898", "Ni -10.663 6.065 50.391", "Si -11.439 0.750 48.749", "Si -8.554 5.745 49.483", "Si -9.540 0.784 52.013", "Si -0.879 2.451 51.316", "Ni -10.326 5.479 52.964", "Ni -1.665 0.478 45.296", "Ni -1.993 1.057 47.810", "Ni -1.996 4.388 45.347", "Si -2.776 5.742 43.700", "Si -11.448 4.084 44.390", "Si -0.877 5.781 46.932", "Si -3.766 0.787 46.234", "Ni -1.670 3.812 47.879", "Ni -1.657 0.466 50.318", "Ni -1.994 1.048 52.898", "Ni -2.001 4.397 50.393", "Si -2.784 5.747 48.751", "Si -11.442 4.078 49.480", "Si -0.879 5.785 52.013", "Si -3.766 0.784 51.316", "Ni -1.665 3.812 52.964"]}, "notes_on_the_results": {"warnings": ["On some of the other sites r²SCAN's Fermi level reaches a band edge, which limits their shifts.", "In r²SCAN a site about halfway to the interior of Si differs from the like site there by −0.12 eV, so that reference depends on its depth or its neighbours."]}, "run_times": ["r²SCAN relaxation in our DFT code, 25 runs (226 atoms): 316 to 638 s each on 16 vCPUs (AMD EPYC).", "search of the dopant's sites with the learned potential PET-MAD (226 atoms): 853 s on 16 vCPUs (Intel Xeon).", "r²SCAN single point in our DFT code, 20 runs (226 atoms): 67 to 837 s each on 16 vCPUs (AMD EPYC).", "run in our DFT code that needed a larger machine (226 atoms): 629 s on 16 vCPUs (AMD EPYC).", "r²SCAN single point in our DFT code, 5 runs (226 to 452 atoms): 353 to 773 s each on 32 vCPUs (AMD EPYC).", "HSE06 single point in our DFT code, 5 runs (226 atoms): 431 to 546 s each on 32 vCPUs (AMD EPYC).", "HSE06 single point in our DFT code, 5 runs (226 atoms): 373 to 401 s each on 16 vCPUs (AMD EPYC).", "r²SCAN relaxation in our DFT code, 4 runs (452 atoms): 615 to 939 s each on 32 vCPUs (AMD EPYC).", "r²SCAN band edges of a bulk crystal in our DFT code, 2 runs (2 atoms): 5 s each on 16 vCPUs (AMD EPYC).", "HSE06 band edges of a bulk crystal in our DFT code (2 atoms): 7 s on 16 vCPUs (AMD EPYC)."]}